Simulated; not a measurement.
{"formula": "Ti10Ga3As3", "space_group": "P-62m", "property": "orbital make-up of the electronic states", "method": {"name": "r²SCAN, with Löwdin's projections of the states", "program": "our DFT code", "known_error": "In our tests on 61 crystals, our DFT code and VASP agreed within 0.05 eV on a centre and 1 point on a share nine times in ten, but another choice of orbitals often changes a share by 10 to 60% of itself, and typically moves a centre by 0.1 eV, or by 0.3 for an early metal's d and 0.7 for a metal's p."}, "notes": ["Our DFT code projects the states on free atoms' orbitals, made orthogonal by Löwdin's method, and our own script averages over energy, so counts and shares are approximate.", "A shell's centre is the mean energy of the middle 80% of its filled states, over all its element's atoms, and its marks are the means around their 10% and 90% points. Its count includes its share of the bonds, so a formally empty shell has one too.", "Energies are from the Fermi level, and states are counted down to −17 eV. A shell may have gaps between its marks, so its centre is a mean and needn't be a level. Weight in a distant band can pull a mark far out, and the centre too.", "Densities of states are of both spins, and are converged to about 5%, except beside narrow peaks and in dips. Those at the Fermi level are averaged over about 0.1 eV, so beside a steep edge they take in its tail.", "The rest of the states lies in shells that aren't named, such as most elements' outer s, or in no orbital, as between the atoms. Most metals' empty p shells aren't projected on, so their neighbours' counts and shares take in part of that weight."], "values": {"filled_shells": {"Ti 3d": {"electrons_per_atom": 3.0, "centre_eV": -1.61, "lower_mark_eV": -4.9, "upper_mark_eV": -0.4}, "Ga 4s": {"electrons_per_atom": 1.2, "centre_eV": -6.86, "lower_mark_eV": -7.9, "upper_mark_eV": -3.8}, "Ga 4p": {"electrons_per_atom": 2.7, "centre_eV": -2.41, "lower_mark_eV": -6.0, "upper_mark_eV": -1.0}, "As 4s": {"electrons_per_atom": 1.5, "centre_eV": -12.23, "lower_mark_eV": -12.7, "upper_mark_eV": -9.1}, "As 4p": {"electrons_per_atom": 3.8, "centre_eV": -4.29, "lower_mark_eV": -6.2, "upper_mark_eV": -2.3}}, "states_at_the_fermi_level_per_eV_per_atom": 0.55, "mean_states_per_eV_per_atom_in_ranges_from_the_fermi_level": {"−1.5 to 0 eV": 0.84, "−0.3 to 0 eV": 0.57, "0 to 0.3 eV": 0.68, "0 to 1.5 eV": 0.85}, "shares_at_the_fermi_level_percent": {"Ti 3d": 91, "Ga 4p": 3, "As 4p": 2, "the rest": 5}, "states_at_the_fermi_level_per_eV_per_atom_of_its_element": {"Ti 3d": 0.79, "Ga 4s": 0.004, "Ga 4p": 0.077, "As 4s": 0.004, "As 4p": 0.049}}, "structure": {"cell": {"a": 7.546, "c": 5.187}, "sites": [["Ti", "3f", 0.2508, 0, 0], ["Ti", "3g", 0.7501, 0, 0.5], ["Ti", "4h", "1/3", "2/3", 0.2499], ["Ga", "3f", 0.6112, 0, 0], ["As", "3g", 0.3894, 0, 0.5]], "relaxed_in": "r²SCAN", "starting_structure": "a calculated one, made by putting other elements into a structure from the Materials Project or the Crystallography Open Database and relaxing it with the learned potential PET-OMat"}, "ground_state": {"method": "r²SCAN", "program": "our DFT code", "energy_above_hull_meV_per_atom": 2, "magnetic_order": "none"}, "notes_on_the_results": {"notes": ["Within 1.5 eV of the Fermi level the density of states, per eV and atom and averaged over about 0.1 eV, is highest (1.48) at +0.50 eV. It stays above half of that from +0.23 to +0.68 eV. Within 1.5 eV of the Fermi level it is lowest (0.52) at −0.05 eV."]}, "run_times": {"this_property": ["Our DFT code, r²SCAN single point with density of states (16 atoms, 252 k-points, 1,300-point k-mesh for the density of states): 43 s on 16 vCPUs (AMD EPYC)."]}}